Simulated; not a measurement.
{"formula": "RuSi", "space_group": "Pm-3m", "property": "core-level binding energy in X-ray photoemission", "of": {"line": "Si 2p3/2"}, "method": {"name": "HSE06 without the valence electrons' spin–orbit coupling, with a core electron lifted to the Fermi level on one atom in a supercell of 32 atoms, and the valence electrons relaxed (ΔSCF)", "program": "dft", "known_error": "In our tests without moments, this calculation in HSE06 missed 25 measured lines of B to Ti by 0.45 eV on average, mostly on the low side."}, "notes": ["The energies are the calculation's own, with no measured line to set their scale. In the supercell, the DFT code's search for a lower state of the electrons was off. Satellites, vibrations and surfaces are left out.", "The remaining notes are on the crystal's structure and ground state.", "A real form can lie above another if it is made at high pressure or temperature. DFT can also misrank two forms, as r²SCAN puts rutile above anatase, and hcp Co above bcc."], "structure": {"cell": {"a": 2.913}, "sites": [["Ru", "1a", 0, 0, 0], ["Si", "1b", 0.5, 0.5, 0.5]], "relaxed_in": "r²SCAN", "starting_structure": "a calculated one from the Materials Project"}, "values": {"binding_energy_from_the_fermi_level_eV": 100.38, "counted_from": "the Fermi level"}, "ground_state": {"method": "r²SCAN", "program": "dft", "energy_above_hull_meV_per_atom": 10, "magnetic_order": "none"}, "notes_on_the_results": {"notes": ["The same calculation in plain r²SCAN gives 102.01 eV. Part of that difference is the core's own, and alike in all of the element's crystals.", "The remaining notes are on the crystal's structure and ground state.", "The crystal lies 10 meV per atom above another structure of this formula, one from the Materials Project in space group P2_13."]}, "run_times": {"this_property": ["HSE06 single point (2 atoms, 1,024 k-points): 14 s on 16 vCPUs (AMD EPYC).", "HSE06 ΔSCF core-level binding energy from a ground state and a spin-polarised core-hole run (32 atoms, 4×4×4 k-mesh): 6.4 min on 16 vCPUs (AMD EPYC).", "r²SCAN single point (2 atoms, 1,024 k-points): 5 s on 4 vCPUs (AMD EPYC).", "r²SCAN ΔSCF core-level binding energy from a ground state and a spin-polarised core-hole run (32 atoms, 4×4×4 k-mesh): 24 s on 16 vCPUs (AMD EPYC).", "Together these used 1.9 vCPU-hours."]}}